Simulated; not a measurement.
{"material": "Ag(001) on Mo₂N(001) (anti-anatase structure)", "family": "metal films on conducting carbides and nitrides", "design": {"metal": "Ag(001)", "substrate": "Mo2N(001)"}, "interface": "Ag(001) on Mo₂N(001) (anti-anatase structure)", "metal_structure": "fcc", "model": "A clean film on a clean face, at 0 K. It is strained to a common cell with at least six of its atoms to a layer, and never to a smaller one or a multiple of that, even where the two lattices match, so it usually meets the face at many different sites. The work of adhesion is the work to part them, or twice the metal's surface energy if that is less. The contact angle follows from it by the Young–Dupré equation.", "method": "r²SCAN+rVV10 with PAW at 450 eV, in the DFT code. The learned potential PET-MAD searched for the face's reconstruction and the film's placing, and DFT relaxed the lowest that it found, with the ceramic's lower half held and the film's outer layers rigid. There is no dipole correction. Each material's crystal and surface energy, and an insulator's band edges, were calculated once beforehand, and aren't among this design's timed runs.", "check_against_measurements": {"summary": "The work of adhesion was compared with published wetting, mostly read at second hand (Samsonov 1980, Xiao 1996, Nicholas 1998, Frage 2002, and others). Nearly all is of liquid drops, whose works were divided by 0.78, the median ratio of the liquids' measured tensions to the calculated surface energies. Only six pairs on these crystals were scored, too few for a verdict. Changes between Ag, Cu, Co and Ni on TiN were 0.89 J/m² off, against 1.68 for predicting none. The one change of substrate was 2.7 J/m² off, against a single doubtful angle for Co on ZrN, so the least change is supported only for a change of metal. On TiN and TiC, Ag, Cu, Co and Sn came out 0.5 to 1.2 J/m² too high. Pairs that reacted in the laboratory or were disputed were left out, though some are allowed here, such as Co on TiC. The angle was not scored, and the height is unchecked. Those six are all on the rock salt structure. Two that were found later, Cu on Mo₂C and Ag on Ti₂SnC, were missed by 0.1 and 0.2 J/m². The second was calculated to wet fully, so its value is just twice silver's surface energy. The other structures are unchecked, as are films of Sb, Bi and compounds.", "properties": {"work of adhesion": {"bar": "missed, with an error in a change of 1.30 J/m² where at most 0.45 was allowed, on 4 independent changes where 8 were needed", "least_change_taken_as_resolved": "1.5 J/m²"}}}, "work_of_adhesion_J_per_m2": 2.23, "work_to_part_J_per_m2": 2.23, "work_to_part_before_sides_relax_J_per_m2": 2.42, "work_to_part_by_PET_MAD_J_per_m2": 1.7, "given_back_as_sides_relax_J_per_m2": {"film": 0.05, "ceramic": 0.14}, "contact_angle_degrees": 44, "metal_surface_energy_J_per_m2": 1.29, "ceramic_surface_energy_mean_of_both_faces_J_per_m2": 2.3, "first_layer_above_highest_ceramic_atom_angstrom": 2.4, "first_layer_to_nearest_ceramic_atom": {"Ag–Mo": {"least_angstrom": 2.75, "mean_angstrom": 2.89, "film_atoms": 9, "film_atoms_near_the_least": 9, "near_means_within_angstrom": 0.35}, "Ag–N": {"least_angstrom": 2.62, "mean_angstrom": 3.05, "film_atoms": 9, "film_atoms_near_the_least": 4, "near_means_within_angstrom": 0.35}}, "in_the_top_angstrom_of_a_cell_of_the_bare_face": "1 N and 2 Mo", "area_angstrom2": 72.2, "film_principal_strains": [-0.0173, -0.0173], "angle_as_laid_between_film_shortest_in_plane_bond_and_face_shortest_repeat_degrees": 0.0, "k_mesh": [3, 3, 1], "crystals": ["Mo₂N is indexed in I41/amd, with a = 4.248 Å, c = 7.903 Å, as DFT relaxed it. It started from the Crystallography Open Database's entry 1541975, which PET-MAD relaxed first."], "structure_relaxed_by_PET_MAD": {"cell_angstrom": [[8.495, 0.0, 0.0], [0.0, 8.495, 0.0], [0.0, 0.0, 30.021]], "elements": ["Mo", "Mo", "Mo", "Mo", "N", "N", "N", "N", "Mo", "Mo", "Mo", "Mo", "Mo", "Mo", "Mo", "Mo", "N", "N", "N", "N", "Mo", "Mo", "Mo", "Mo", "Mo", "Mo", "Mo", "Mo", "N", "N", "N", "N", "Mo", "Mo", "Mo", "Mo", "Mo", "Mo", "Mo", "Mo", "N", "N", "N", "N", "Mo", "Mo", "Mo", "Mo", "Mo", "Mo", "Mo", "Mo", "N", "N", "N", "N", "Mo", "Mo", "Mo", "Mo", "Mo", "Mo", "Mo", "Mo", "N", "N", "N", "N", "Mo", "Mo", "Mo", "Mo", "Ag", "Ag", "Ag", "Ag", "Ag", "Ag", "Ag", "Ag", "Ag", "Ag", "Ag", "Ag", "Ag", "Ag", "Ag", "Ag", "Ag", "Ag", "Ag", "Ag", "Ag", "Ag", "Ag", "Ag", "Ag", "Ag", "Ag", "Ag", "Ag", "Ag", "Ag", "Ag", "Ag", "Ag", "Ag", "Ag"], "positions_angstrom": [[0.012, 0.001, 5.77], [0.012, 4.249, 5.77], [4.26, 0.001, 5.77], [4.26, 4.249, 5.77], [8.495, 2.123, 5.5], [8.495, 6.371, 5.5], [4.247, 2.123, 5.5], [4.247, 6.371, 5.5], [2.124, 2.125, 5.861], [2.124, 6.373, 5.861], [6.371, 2.125, 5.861], [6.371, 6.373, 5.861], [2.127, 8.494, 7.546], [2.127, 4.246, 7.546], [6.375, 8.494, 7.546], [6.375, 4.246, 7.546], [8.495, 8.495, 7.765], [8.495, 4.247, 7.765], [4.247, 8.495, 7.765], [4.247, 4.247, 7.765], [8.489, 2.124, 7.66], [8.489, 6.371, 7.66], [4.241, 2.124, 7.66], [4.241, 6.371, 7.66], [2.124, 2.124, 9.612], [2.124, 6.372, 9.612], [6.372, 2.124, 9.612], [6.372, 6.372, 9.612], [2.124, 0.0, 9.722], [2.124, 4.248, 9.722], [6.372, 0.0, 9.722], [6.372, 4.248, 9.722], [0.0, 0.0, 9.832], [0.0, 4.248, 9.832], [4.248, 0.0, 9.832], [4.248, 4.248, 9.832], [0.007, 2.123, 11.491], [0.007, 6.37, 11.504], [4.245, 2.122, 11.492], [4.245, 6.371, 11.504], [2.12, 2.144, 11.719], [2.121, 6.392, 11.735], [6.368, 2.141, 11.682], [6.368, 6.389, 11.702], [2.13, 0.014, 11.763], [2.13, 4.267, 11.764], [6.377, 0.01, 11.778], [6.378, 4.268, 11.779], [8.496, 0.009, 13.741], [8.494, 4.264, 13.738], [4.241, 0.009, 13.74], [4.242, 4.263, 13.739], [0.016, 2.139, 13.562], [0.014, 6.387, 13.592], [4.238, 2.139, 13.564], [4.239, 6.387, 13.59], [2.13, 2.128, 13.876], [2.131, 6.376, 13.911], [6.379, 2.136, 13.795], [6.38, 6.378, 13.838], [2.126, 8.557, 15.62], [2.124, 4.265, 15.617], [6.373, 8.583, 15.607], [6.372, 4.207, 15.606], [-0.006, -0.003, 15.818], [-0.008, 4.241, 15.815], [4.245, -0.004, 15.82], [4.243, 4.241, 15.818], [8.413, 2.118, 15.615], [8.429, 6.367, 15.65], [4.376, 2.118, 15.618], [4.366, 6.367, 15.646], [6.452, 7.746, 18.261], [6.461, 5.018, 18.263], [6.436, 10.628, 17.918], [3.612, 7.796, 18.251], [3.619, 4.964, 18.254], [3.579, 10.628, 18.308], [9.301, 7.799, 18.246], [9.314, 4.981, 18.249], [9.348, 10.637, 18.261], [7.862, 9.235, 20.303], [7.89, 6.387, 20.367], [7.868, 3.539, 20.304], [5.064, 9.225, 20.32], [5.037, 6.381, 20.368], [5.071, 3.537, 20.32], [2.209, 9.204, 20.389], [2.217, 6.386, 20.348], [2.215, 3.564, 20.39], [6.468, 7.801, 22.483], [6.468, 4.969, 22.483], [6.468, 10.633, 22.483], [3.637, 7.801, 22.483], [3.637, 4.969, 22.483], [3.637, 10.633, 22.483], [9.3, 7.801, 22.483], [9.3, 4.969, 22.483], [9.3, 10.633, 22.483], [7.884, 9.217, 24.521], [7.884, 6.385, 24.521], [7.884, 3.553, 24.521], [5.053, 9.217, 24.521], [5.053, 6.385, 24.521], [5.053, 3.553, 24.521], [2.221, 9.217, 24.521], [2.221, 6.385, 24.521], [2.221, 3.553, 24.521]]}, "structure_relaxed_by_DFT": {"cell_angstrom": [[8.495, 0.0, 0.0], [0.0, 8.495, 0.0], [0.0, 0.0, 30.021]], "elements": ["Mo", "Mo", "Mo", "Mo", "N", "N", "N", "N", "Mo", "Mo", "Mo", "Mo", "Mo", "Mo", "Mo", "Mo", "N", "N", "N", "N", "Mo", "Mo", "Mo", "Mo", "Mo", "Mo", "Mo", "Mo", "N", "N", "N", "N", "Mo", "Mo", "Mo", "Mo", "Mo", "Mo", "Mo", "Mo", "N", "N", "N", "N", "Mo", "Mo", "Mo", "Mo", "Mo", "Mo", "Mo", "Mo", "N", "N", "N", "N", "Mo", "Mo", "Mo", "Mo", "Mo", "Mo", "Mo", "Mo", "N", "N", "N", "N", "Mo", "Mo", "Mo", "Mo", "Ag", "Ag", "Ag", "Ag", "Ag", "Ag", "Ag", "Ag", "Ag", "Ag", "Ag", "Ag", "Ag", "Ag", "Ag", "Ag", "Ag", "Ag", "Ag", "Ag", "Ag", "Ag", "Ag", "Ag", "Ag", "Ag", "Ag", "Ag", "Ag", "Ag", "Ag", "Ag", "Ag", "Ag", "Ag", "Ag"], "positions_angstrom": [[0.012, 0.001, 5.77], [0.012, 4.249, 5.77], [4.26, 0.001, 5.77], [4.26, 4.249, 5.77], [8.495, 2.123, 5.5], [8.495, 6.371, 5.5], [4.247, 2.123, 5.5], [4.247, 6.371, 5.5], [2.124, 2.125, 5.861], [2.124, 6.373, 5.861], [6.371, 2.125, 5.861], [6.371, 6.373, 5.861], [2.127, 8.494, 7.546], [2.127, 4.246, 7.546], [6.375, 8.494, 7.546], [6.375, 4.246, 7.546], [8.495, 8.495, 7.765], [8.495, 4.247, 7.765], [4.247, 8.495, 7.765], [4.247, 4.247, 7.765], [8.489, 2.124, 7.66], [8.489, 6.371, 7.66], [4.241, 2.124, 7.66], [4.241, 6.371, 7.66], [2.124, 2.124, 9.612], [2.124, 6.372, 9.612], [6.372, 2.124, 9.612], [6.372, 6.372, 9.612], [2.124, 0.0, 9.722], [2.124, 4.248, 9.722], [6.372, 0.0, 9.722], [6.372, 4.248, 9.722], [0.0, 0.0, 9.832], [0.0, 4.248, 9.832], [4.248, 0.0, 9.832], [4.248, 4.248, 9.832], [0.002, 2.124, 11.483], [0.003, 6.371, 11.49], [4.245, 2.124, 11.482], [4.244, 6.371, 11.49], [2.124, 2.122, 11.722], [2.124, 6.37, 11.746], [6.371, 2.128, 11.701], [6.371, 6.376, 11.72], [2.125, -0.007, 11.776], [2.125, 4.255, 11.776], [6.371, -0.003, 11.786], [6.371, 4.258, 11.785], [8.496, -0.007, 13.684], [8.496, 4.258, 13.683], [4.244, -0.006, 13.686], [4.243, 4.257, 13.685], [0.007, 2.125, 13.554], [0.01, 6.373, 13.582], [4.24, 2.125, 13.555], [4.238, 6.373, 13.58], [2.126, 2.13, 13.866], [2.126, 6.376, 13.913], [6.373, 2.126, 13.814], [6.374, 6.374, 13.851], [2.124, 8.535, 15.601], [2.124, 4.205, 15.602], [6.373, 8.539, 15.558], [6.373, 4.21, 15.557], [-0.006, 0.012, 15.754], [-0.007, 4.243, 15.752], [4.252, 0.011, 15.759], [4.252, 4.244, 15.757], [8.455, 2.127, 15.609], [8.435, 6.375, 15.658], [4.311, 2.127, 15.61], [4.331, 6.375, 15.651], [6.446, 7.745, 18.203], [6.448, 5.026, 18.196], [6.426, 10.629, 17.817], [3.597, 7.789, 18.193], [3.598, 4.978, 18.193], [3.565, 10.632, 18.26], [9.299, 7.784, 18.191], [9.302, 4.987, 18.19], [9.346, 10.633, 18.216], [7.851, 9.233, 20.231], [7.878, 6.385, 20.301], [7.852, 3.538, 20.229], [5.055, 9.226, 20.245], [5.023, 6.383, 20.301], [5.058, 3.542, 20.243], [2.2, 9.199, 20.318], [2.205, 6.385, 20.299], [2.201, 3.57, 20.318], [6.454, 7.8, 22.38], [6.454, 4.968, 22.38], [6.454, 10.632, 22.38], [3.622, 7.8, 22.38], [3.622, 4.968, 22.38], [3.622, 10.632, 22.38], [9.286, 7.8, 22.38], [9.286, 4.968, 22.38], [9.286, 10.632, 22.38], [7.87, 9.216, 24.418], [7.87, 6.384, 24.418], [7.87, 3.552, 24.418], [5.038, 9.216, 24.418], [5.038, 6.384, 24.418], [5.038, 3.552, 24.418], [2.206, 9.216, 24.418], [2.206, 6.384, 24.418], [2.206, 3.552, 24.418]]}, "run_times": ["search of a film's placings with PET-MAD (108 atoms): 45 s on 16 vCPUs (Intel Xeon).", "r²SCAN+rVV10 relaxation of a slab, 5 runs (36 to 108 atoms): 40 to 526 s each on 16 vCPUs (AMD EPYC, Intel Xeon)."]}